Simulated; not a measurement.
{"formula": "TlMnSnCl5", "space_group": "C2/c", "property": "magnetic ground state among collinear orders", "method": {"name": "r²SCAN+U+rVV10 (U = 1.7 eV on Mn)", "program": "dft", "known_error": "On oxides and halides with a U in our tests, it told rightly whether a magnet has a net moment or is an antiferromagnet in 158 of 184, missed measured ordered moments by 0.3 μB on average, and gave an order to 10 of 11 that really have none. Its competing phases and elements may have used any of our builds. Put on one zero, their energies agreed within 0.13 meV per atom in nine of ten, but about one magnetic run in fifty ended in another state."}, "notes": ["The moments are spins alone, and a site's is that within a sphere whose radius is about 0.4 of its atom's shortest bond.", "The values with spin–orbit coupling rest on a further run, with no atom moved and the spins started along c. All the others leave it out.", "In our tests on five chlorides and bromides, the gap in r²SCAN with a U was up to 1.5 eV too narrow.", "With spin–orbit coupling a gap in r²SCAN+U+rVV10 is usually too narrow, so it needn't be nearer the real one than the gap without."], "caution": "Some of these results are doubtful; see the notes after them.", "structure": {"cell": {"a": 8.865, "b": 12.291, "c": 9.603, "beta": 112.49}, "sites": [["Tl", "4e", 0, 0.3531, 0.25], ["Mn", "4e", 0, 0.6813, 0.25], ["Sn", "4a", 0, 0, 0], ["Cl", "4e", 0, 0.1052, 0.25], ["Cl", "8f", 0.1281, 0.209, 0.6248], ["Cl", "8f", 0.1744, 0.4279, 0.9532]], "relaxed_in": "r²SCAN+U+rVV10 (U = 1.7 eV on Mn)", "starting_structure": "a calculated one from the Alexandria database"}, "values": {"magnetic_order": "antiferromagnetic", "kind_of_order_is_decided_in_this_method": true, "net_moment_μB_per_formula_unit": 0.0, "site_moments_μB": {"Mn": [4.33, -4.33]}, "with_spin_orbit": {"sizes_of_spin_moments_μB": {"Mn": 4.33}}, "without_it_on_the_same_k_points": {"sizes_of_spin_moments_μB": {"Mn": 4.33}}, "list_of_orders": [{"order": "the ground state's order (spins opposed in all of the Mn–Mn pairs at 5.41 Å and all at 6.55 Å)", "energy_meV_per_magnetic_atom": -1.2}, {"order": "spins opposed in half of the Mn–Mn pairs at 5.41 Å and none at 6.55 Å", "energy_meV_per_magnetic_atom": -1.1}, {"order": "spins opposed in none of the Mn–Mn pairs at 5.41 Å and all at 6.55 Å", "energy_meV_per_magnetic_atom": -1.0}, {"order": "spins opposed in all of the Mn–Mn pairs at 5.41 Å and half at 6.55 Å", "energy_meV_per_magnetic_atom": -0.8}, {"order": "parallel spins", "energy_meV_per_magnetic_atom": 0}]}, "ground_state": {"method": "r²SCAN+U+rVV10", "program": "dft", "energy_above_hull_meV_per_atom": 92}, "notes_on_the_results": {"notes": ["By their coarse meshes of k-points, the list's energies can be several meV off.", "Spins are opposed in all of the Mn–Mn pairs at 5.41 Å and in all at 6.55 Å. The spins form alternating (001) layers, 4.4 Å apart.", "This is the lowest state found from nine collinear starts. The list's distances and energies, per Mn, are from rougher runs with fewer k-points, on the structure relaxed from parallel spins. With the full k-points, and relaxed only where that promised a gain, this state lies 1.2 meV per Mn below parallel spins. Relaxing this order promised next to no gain, so its structure is the one to which the parallel start relaxed. The list leaves out further states, from −0.7 up."]}}